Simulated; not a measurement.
{"formula": "V2AlC", "space_group": "P6_3/mmc", "property": "the optical frequencies, with the atoms that move in each", "method": {"name": "lattice dynamics at Γ, starting from the crystal as relaxed in LDA", "program": "our DFT code", "run_in": "LDA", "as_run": ["Our DFT code calculated the vibrations at Γ by perturbation theory in LDA, for the relaxed crystal."], "in_general": "The harmonic frequencies at the zone centre of the primitive cell are calculated in the ground state's own method and magnetic order, for a metal or an insulator. They leave out the longitudinal shift, anharmonicity and the rest of the zone, so they can't show that a crystal is stable. Against 15 or more crystals' measurements, r²SCAN's and HSE06's highest frequency was typically 2 or 3% off, more if soft. Our DFT code gives the force constants, or VASP the forces on displaced atoms, from which our own scripts take them. The scripts impose the crystal's symmetry and the acoustic sum rule, and find the modes."}, "notes": ["Our DFT code calculated the vibrations at Γ by perturbation theory in LDA, for the relaxed crystal."], "structure": {"cell": {"a": 2.857, "c": 12.895}, "sites": [["V", "4f", "1/3", "2/3", 0.5855], ["Al", "2c", "1/3", "2/3", 0.25], ["C", "2a", 0, 0, 0]], "relaxed_in": "LDA", "starting_structure": "a calculated one from the Materials Project"}, "values": {"lowest_optical_vibration_at_Γ_in_cm⁻¹": 113, "highest_vibration_at_Γ_without_the_longitudinal_shift_in_cm⁻¹": 736}, "notes_on_the_results": {"notes": ["Optical vibrations at Γ in cm⁻¹, each with the element that has the largest share of its kinetic energy: 113 (×2, 90% V), 165 (×2, 90% Al), 169 (90% V), 199 (×2, 81% Al), 271 (67% Al), 274 (×2, 90% V), 275 (×2, 100% V), 362 (81% Al), 376 (100% V), 405 (67% V), 704 (90% C), 704 (90% C), 736 (×2, 90% C), 736 (×2, 90% C).", "Each element's frequency in cm⁻¹, if one of its atoms moved in every primitive cell, all in step, with the other atoms held, as a root mean square over sites and directions: V 286, Al 237 and C 688. That leaves out the forces between an atom and its own copies, the nearest 2.9 Å away, so an atom that moved alone could be far faster. The root mean square of all the frequencies at Γ, with the three acoustic ones as zero, is 416 cm⁻¹."]}, "run_times": {"this_calculation": ["Our DFT code, LDA DFPT Γ-point phonons with their ground state (8 atoms, 1,156 k-points): 50 s on 16 vCPUs (Intel Xeon)."]}}